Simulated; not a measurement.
{"formula": "Co4SbAs3", "space_group": "Pm", "property": "magnetic moments under pressure", "method": {"name": "r²SCAN, from cells of slightly less and more volume with the shape and atoms relaxed, at 0 K", "program": "dft", "known_error": "In our tests of r²SCAN on three strongly magnetic metals, the net moment's fall with pressure was within 12% of the measured one in two of them, but three times too small in YFe₂, and in 29 crystals whose d ln m/d ln V was 1 or more, another meta-GGA found no magnetic order in half, and typically differed by a factor of two in the rest."}, "notes": ["The values leave out spin–orbit coupling.", "The remaining notes are on the crystal's structure and ground state.", "r²SCAN puts the magnetic metals Cr, Fe and Co too low in energy beside many of their compounds, so one that has been made can seem unstable, most of all where that element is among its competing phases."], "caution": "The crystal's structure or ground state is in some doubt; see the notes after the results.", "structure": {"cell": {"a": 5.048, "b": 3.614, "c": 6.294, "beta": 90.1}, "sites": [["Co", "1a", 0, 0, 0], ["Co", "1a", 0.4935, 0, 0.012], ["Co", "1b", 0.003, 0.5, 0.4847], ["Co", "1b", 0.4872, 0.5, 0.4663], ["Sb", "1a", 0.7352, 0, 0.6607], ["As", "1a", 0.2351, 0, 0.3251], ["As", "1b", 0.2495, 0.5, 0.8253], ["As", "1b", 0.7557, 0.5, 0.1591]], "relaxed_in": "r²SCAN", "starting_structure": "a calculated one from the Open Quantum Materials Database"}, "values": {"log_moment_slope_with_log_volume": 13.1, "hydrostatic_bulk_modulus_GPa": 111}, "ground_state": {"method": "r²SCAN", "program": "dft", "energy_above_hull_meV_per_atom": 80, "magnetic_order": "ferrimagnetic"}, "notes_on_the_results": {"notes": ["With 2% less and more volume (steps of 0.02 in ln V), and the shape and atoms relaxed, in the same magnetic order, the pressure changes by +2.08 and −2.38 GPa, which is a bulk modulus of 111 GPa. Each 1% of volume changes a by 0.12%, b by 0.36% and c by 0.53%, and the angles too.", "The integral of the spin density's size, which is 0.36 μB per atom, changes by −30.95% when squeezed and by +21.53% when stretched, so d ln m/d ln V is 13.12. The net moment changes by +0.069 and −0.041 μB per formula unit.", "The remaining notes are on the crystal's structure and ground state.", "DFT often gives a metal weak moments that the real one lacks, so this one's may not be real."]}, "run_times": {"this_property": ["r²SCAN relaxation in a fixed cell, 11 runs (8 atoms, 720 k-points, spin-polarised): from 67 s (4 steps) to 4.5 min (5 steps) on 16 vCPUs, summing to 28 min."]}}